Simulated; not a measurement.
{"formula": "Sr2LaIrO6", "space_group": "R-3", "property": "phonon spectrum", "method": {"name": "harmonic phonons by finite displacements in r²SCAN", "program": "The DFT code for the forces and phonopy 4.13 for the interpolation, with our own scripts for the force constants and sums", "known_error": "In our tests on crystals that r²SCAN makes magnetic metals, the highest optical frequency at Γ, without any longitudinal shift, was typically 4% from the measured one and at worst 19% (12 crystals), but it gave a stable ferromagnet (hcp Co) a large imaginary mode in two programs."}, "notes": ["The force constants are from frozen waves at 4 distinct wavevectors, on a superlattice that is at least 11 Å across. The softest waves were calculated again with more k-points.", "The electrons are smeared by 0.15 eV, which weakens any anomaly that comes from the Fermi surface.", "The sums over the modes are given whether or not the crystal survives to each temperature, and leave out anharmonicity, thermal expansion, the electrons' part and the spins' part.", "The k-points can move a metal's low modes far: in our tests a denser mesh raised one by half in one metal, and made a large imaginary one real in another.", "The spectrum is that of this magnetic state, and weak moments that the real metal lacks could hide an instability.", "An instability that the Fermi surface causes between the calculated wavevectors could be missed, as could a weak one to a uniform strain.", "The Debye temperature is that of a Debye spectrum with the same mean frequency, and can lie far from the usual one, which rests on the sound waves.", "The dispersion's lines are in the reciprocal axes of the conventional cell, and run from Γ up to the wave that doubles the primitive cell. A point with * is interpolated, which is least sure for the lowest branches, and can make a real mode imaginary.", "Wavevectors q are in the reciprocal axes of the conventional cell.", "The values leave out spin–orbit coupling.", "The remaining notes are on the crystal's structure and ground state.", "Without a U, r²SCAN can turn an insulating oxide or halide with moments into a metal.", "The magnetic orders were compared without spin–orbit coupling, which is strong on Ir, and can change which is lowest.", "r²SCAN can give a metal moments that are too large, or that the real one lacks, and can choose the wrong order."], "caution": "Some of these results are doubtful; see the notes after them.", "structure": {"cell": {"a": 6.058, "c": 13.977}, "sites": [["Sr", "6c", 0, 0, 0.2637], ["La", "3a", 0, 0, 0], ["Ir", "3b", 0, 0, 0.5], ["O", "18f", 0.0402, 0.4351, 0.2467]], "relaxed_in": "r²SCAN", "starting_structure": "a calculated one, made by putting other elements into a structure from the Materials Project or the Crystallography Open Database and relaxing it with the learned potential PET-OMat"}, "values": {"has_imaginary_modes": false, "highest_frequency_cm-1": 729, "optical_frequencies_at_gamma_cm-1": [101, 101, 107, 110, 136, 136, 160, 170, 170, 181, 181, 259, 272, 272, 313, 328, 336, 353, 353, 372, 372, 505, 505, 512, 534, 534, 729], "frequencies_at_zone_boundary_cm-1": {"q = (1/2, 0, 1/2)": [31, 76, 77, 92, 92, 116, 119, 128, 142, 146, 155, 160, 174, 182, 229, 274, 294, 302, 320, 341, 355, 362, 382, 411, 432, 478, 544, 554, 582, 703], "q = (0, 0, 3/2)": [57, 57, 58, 85, 109, 109, 144, 154, 155, 155, 159, 159, 174, 174, 219, 298, 298, 320, 342, 342, 364, 364, 364, 382, 444, 444, 547, 547, 559, 705], "q = (0, 1/2, 1)": [66, 72, 75, 81, 99, 109, 112, 114, 119, 153, 165, 165, 179, 203, 233, 285, 295, 303, 320, 339, 346, 374, 374, 408, 428, 518, 531, 541, 547, 665]}, "dispersion_cm-1": {"(ζ, 0, 0)": {"ζ = 0": [0, 0, 0, 101, 101, 107, 110, 136, 136, 160, 170, 170, 181, 181, 259, 272, 272, 313, 328, 336, 353, 353, 372, 372, 505, 505, 512, 534, 534, 729], "ζ = 3/4*": [62, 66, 73, 91, 95, 106, 112, 134, 139, 150, 159, 172, 180, 186, 228, 283, 301, 315, 328, 338, 352, 360, 375, 399, 454, 467, 526, 550, 566, 700], "ζ = 3/2": [66, 72, 75, 81, 99, 109, 112, 114, 119, 153, 165, 165, 179, 203, 233, 285, 295, 303, 320, 339, 346, 374, 374, 408, 428, 518, 531, 541, 547, 665]}, "(ζ, ζ, 0)": {"ζ = 0": [0, 0, 0, 101, 101, 107, 110, 136, 136, 160, 170, 170, 181, 181, 259, 272, 272, 313, 328, 336, 353, 353, 372, 372, 505, 505, 512, 534, 534, 729], "ζ = 1/3*": [51, 69, 82, 88, 91, 102, 118, 123, 136, 150, 164, 167, 179, 183, 230, 284, 289, 310, 318, 334, 351, 361, 395, 405, 430, 494, 534, 546, 573, 682], "ζ = 1/2": [66, 72, 75, 81, 99, 109, 112, 114, 119, 153, 165, 165, 179, 203, 233, 285, 295, 303, 320, 339, 346, 374, 374, 408, 428, 518, 531, 541, 547, 665]}, "(0, 0, ζ)": {"ζ = 0": [0, 0, 0, 101, 101, 107, 110, 136, 136, 160, 170, 170, 181, 181, 259, 272, 272, 313, 328, 336, 353, 353, 372, 372, 505, 505, 512, 534, 534, 729], "ζ = 3/4*": [39, 39, 73, 88, 103, 107, 107, 145, 145, 160, 160, 171, 181, 181, 237, 285, 285, 322, 341, 345, 345, 362, 371, 371, 471, 471, 534, 545, 545, 718], "ζ = 3/2": [57, 57, 58, 85, 109, 109, 144, 154, 155, 155, 159, 159, 174, 174, 219, 298, 298, 320, 342, 342, 364, 364, 364, 382, 444, 444, 547, 547, 559, 705]}}, "density_of_states": {"bin_width_cm-1": 40, "percent_of_modes": [1, 8, 15, 13, 10, 3, 2, 9, 10, 8, 3, 3, 2, 7, 3, 0, 1, 3, 0]}, "mean_frequency_cm-1": 275, "mean_frequency_by_element_cm-1": {"Sr": 117, "La": 144, "Ir": 196, "O": 362}, "debye_temperature_of_the_mean_frequency_K": 527, "widest_gap_cm-1": 83, "branch_groups": [{"branches": 14, "range_cm-1": [0, 203], "kinetic_energy_percent": {"Sr": 41, "O": 23, "La": 21, "Ir": 16}}, {"branches": 1, "range_cm-1": [219, 259], "kinetic_energy_percent": {"O": 82, "Sr": 14}}, {"branches": 9, "range_cm-1": [272, 411], "kinetic_energy_percent": {"O": 92}}, {"branches": 5, "range_cm-1": [428, 582], "kinetic_energy_percent": {"O": 96}}, {"branches": 1, "range_cm-1": [665, 729], "kinetic_energy_percent": {"O": 96}}], "zero_point_energy_meV_per_atom": 51.1, "vibrational_free_energy_meV_per_atom": {"50 K": 51, "100 K": 48, "200 K": 34, "298 K": 12, "600 K": -96, "1000 K": -296}, "vibrational_entropy_J_per_K_mol_atoms": {"50 K": 2.5, "100 K": 8.0, "200 K": 18.0, "298 K": 25.7, "600 K": 41.5, "1000 K": 53.9}, "isochoric_heat_capacity_J_per_K_mol_atoms": {"50 K": 5.1, "100 K": 10.9, "200 K": 17.8, "298 K": 20.9, "600 K": 23.8, "1000 K": 24.5}, "isochoric_specific_heat_at_298_K_J_per_g_K": 0.348, "mean_on_site_force_constant_N_per_m": {"Sr": 86, "La": 198, "Ir": 662, "O": 146}, "rms_displacement_along_one_axis_at_298_K_Å": {"Sr": 0.102, "La": 0.074, "Ir": 0.06, "O": 0.105}, "rms_displacement_along_one_axis_at_0_K_Å": {"Sr": 0.044, "La": 0.033, "Ir": 0.026, "O": 0.063}, "rms_displacement_by_axis_at_298_K_Å": {"Sr": {"c": 0.113, "perpendicular to c": 0.096}, "La": {"c": 0.078, "perpendicular to c": 0.072}, "Ir": {"c": 0.062, "perpendicular to c": 0.058}, "O": {"c": 0.112, "perpendicular to c": 0.102}}}, "ground_state": {"method": "r²SCAN", "program": "dft", "energy_above_hull_meV_per_atom": 40, "magnetic_order": "ferromagnetic"}, "notes_on_the_results": {"notes": ["The zone's boundary is listed only where a wave doubles the cell. The softest mode there has 48% of its kinetic energy on Sr, 26% on O and 25% on La, and moves the atoms mostly perpendicular to c. O moves furthest.", "It's calculated as a metal, without LO–TO splitting, so if the real crystal has a gap, the top of each band of modes may be too low.", "The forces are those of its calculated ferromagnetic order at 0 K.", "The remaining notes are on the crystal's structure and ground state.", "Another structure of this formula, one built by analogy with a form of Sr₂CeIrO₆, in space group P2_1/c, lies 6 meV per atom below the crystal.", "The Ir ions lie on a symmetry axis and, by a rough count from the net moment, may have their d level partly filled. Uniform strains that split it led to no clearly lower state, but no run started from a Jahn–Teller distortion that alternates from ion to ion. So r²SCAN could have missed a gap that needs such a distortion, or an order of the orbitals or charges.", "Spin–orbit coupling takes the ground state's density of states at the Fermi level from 0.17 to 0.20 per eV per atom.", "By the formula's charges, its Ir has four 5d electrons, and in an octahedron spin–orbit coupling usually leaves such an ion with no moment (J = 0). So the real crystal may well have no moments on Ir, and no order of them. In our tests K₂OsBr₆ and Ba₂YIrO₆ kept their moments even with the coupling, though both are really non-magnetic (Warzanowski et al., doi:10.1103/PhysRevB.108.125120, 2023; and Hammerath et al., arXiv:1707.06027, 2017)."]}, "run_times": {"this_property": ["r²SCAN single point, 67 runs (spin-polarised): from 18 s (10 atoms, 640 k-points) to 13 min (20 atoms, 864 k-points) on 16 vCPUs, summing to 3.3 h.", "phonopy, phonon spectrum and thermal properties from given force constants (10 atoms): 1 s on 4 vCPUs (AMD EPYC).", "phonopy, phonon density of states from given force constants (10 atoms): 1 s on 4 vCPUs (AMD EPYC).", "phonopy, phonon dispersion from given force constants (10 atoms): 1 s on 4 vCPUs (AMD EPYC).", "Together these used 52 vCPU-hours."]}}